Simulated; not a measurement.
{"formula": "Ge3Si13", "space_group": "P1", "property": "Seebeck coefficient against doping and temperature", "of": {"carriers": "electrons"}, "method": {"name": "Boltzmann equation at a constant relaxation time, on HSE06's bands with spin–orbit coupling, as our own script fitted them to its levels and r²SCAN's", "program": "The DFT code and BoltzTraP2 26.3.1", "known_error": "In our tests on 16 doped crystals with gaps under 1 eV in r²SCAN, it missed 66 measured coefficients by 20 μV/K in the median, and nine in ten by under 70. Our checks add no k-points between the lines that a note describes, so a value can occasionally be off by several times what they show, above all where many bands cross near an edge, as in a supercell."}, "notes": ["Each mass is that of one parabolic band with as many electrons and the same conductivity or Seebeck coefficient. Those are of the electrons alone, and count the undoped crystal's own among them.", "The values without an axis are for grains of all orientations side by side. In so low a symmetry the axes are the conductivity's principal ones, which are found anew at each doping and temperature.", "While one sign of carrier conducts, the coefficient depends on how the relaxation time changes with energy, and not on its length. The second set of values has scattering in proportion to the density of states, which in doped crystals missed measurements by more, nearly always falling short, and sometimes had the wrong sign.", "Doping only moves the Fermi level in the static crystal's bands, which is crude at 10²¹ per cm³. Phonon drag and polarons are left out, and whether the crystal can be so doped or so heated isn't calculated."], "caution": "Some of these results are doubtful; see the notes after them.", "structure": {"cell": {"a": 6.714, "b": 8.667, "c": 12.257, "alpha": 106.43, "beta": 90, "gamma": 104.97}, "sites": [["Ge", "1a", 0, 0, 0], ["Ge", "1a", 0.0032, 0.497, 0.2536], ["Ge", "1a", 0.1283, 0.8701, 0.1274], ["Ge", "1a", 0.1905, 0.0639, 0.3193], ["Ge", "1a", 0.3793, 0.6246, 0.8759], ["Ge", "1a", 0.8143, 0.4341, 0.9385], ["Si", "1a", 0.0653, 0.1853, 0.6891], ["Si", "1a", 0.0655, 0.6875, 0.4431], ["Si", "1a", 0.13, 0.3708, 0.8758], ["Si", "1a", 0.1901, 0.5599, 0.5647], ["Si", "1a", 0.2516, 0.7503, 0.7496], ["Si", "1a", 0.2558, 0.2512, 0.0017], ["Si", "1a", 0.3173, 0.9346, 0.4436], ["Si", "1a", 0.3197, 0.4359, 0.189], ["Si", "1a", 0.3789, 0.1247, 0.6286], ["Si", "1a", 0.4431, 0.3147, 0.3156], ["Si", "1a", 0.4449, 0.8107, 0.0662], ["Si", "1a", 0.5025, 0.9987, 0.7522], ["Si", "1a", 0.5033, 0.4998, 0.5024], ["Si", "1a", 0.5612, 0.1819, 0.9396], ["Si", "1a", 0.566, 0.6866, 0.1912], ["Si", "1a", 0.6273, 0.3732, 0.626], ["Si", "1a", 0.6268, 0.8721, 0.3786], ["Si", "1a", 0.6854, 0.0616, 0.0664], ["Si", "1a", 0.6932, 0.5614, 0.8108], ["Si", "1a", 0.7492, 0.2452, 0.2538], ["Si", "1a", 0.7527, 0.7488, 0.5031], ["Si", "1a", 0.8139, 0.937, 0.6888], ["Si", "1a", 0.8719, 0.123, 0.3798], ["Si", "1a", 0.8734, 0.6217, 0.1282], ["Si", "1a", 0.9395, 0.8102, 0.8105], ["Si", "1a", 0.9394, 0.3113, 0.5655]], "relaxed_in": "r²SCAN", "starting_structure": "a calculated one from the Open Quantum Materials Database"}, "values": {"net_doping_per_cm3": [1e+18, 1e+19, 1e+20, 1e+21], "seebeck_coefficient_microvolt_per_K": {"300 K": [-498, -302, -125, -44], "600 K": [-592, -394, -207, -79], "900 K": [-621, -455, -263, -107]}, "seebeck_coefficient_with_scattering_by_density_of_states_microvolt_per_K": {"300 K": [-449, -254, -85, -26], "600 K": [-535, -338, -151, -44], "900 K": [-552, -392, -202, -64]}, "seebeck_coefficient_by_axis_microvolt_per_K": {"best conducting": {"300 K": [-498, -302, -125, -46], "600 K": [-589, -392, -203, -79], "900 K": [-622, -456, -266, -105]}, "second": {"300 K": [-497, -301, -124, -47], "600 K": [-594, -397, -210, -83], "900 K": [-621, -454, -261, -110]}, "third": {"300 K": [-499, -302, -125, -37], "600 K": [-592, -395, -207, -73], "900 K": [-622, -455, -263, -105]}}, "conductivity_over_relaxation_time_1e18_per_ohm_m_s": {"300 K": [0.1, 1.0, 9.3, 68], "600 K": [0.087, 0.87, 8.3, 67], "900 K": [0.082, 0.78, 7.6, 65]}, "conductivity_over_relaxation_time_by_axis_1e18_per_ohm_m_s": {"best conducting": {"300 K": [0.1, 1.0, 9.6, 74], "600 K": [0.09, 0.9, 8.5, 72], "900 K": [0.083, 0.8, 7.8, 69]}, "second": {"300 K": [0.1, 1.0, 9.2, 67], "600 K": [0.087, 0.87, 8.3, 67], "900 K": [0.082, 0.79, 7.6, 66]}, "third": {"300 K": [0.097, 0.97, 9.0, 63], "600 K": [0.085, 0.84, 8.0, 62], "900 K": [0.079, 0.76, 7.4, 61]}}, "undoped_seebeck_coefficient_microvolt_per_K": {"600 K": null, "900 K": -23}, "undoped_seebeck_coefficient_with_scattering_by_density_of_states_microvolt_per_K": {"600 K": null, "900 K": 82}, "undoped_seebeck_coefficient_by_axis_microvolt_per_K": {"best conducting": {"600 K": -54, "900 K": -13}, "second": {"600 K": null, "900 K": -26}, "third": {"600 K": null, "900 K": -32}}, "undoped_conductivity_over_relaxation_time_1e18_per_ohm_m_s": {"600 K": 0.00037, "900 K": 0.022}, "undoped_conductivity_over_relaxation_time_by_axis_1e18_per_ohm_m_s": {"best conducting": {"600 K": 0.00039, "900 K": 0.023}, "second": {"600 K": 0.00037, "900 K": 0.022}, "third": {"600 K": 0.00036, "900 K": 0.021}}, "undoped_carriers_of_each_sign_per_cm3": {"600 K": 2200000000000000.0, "900 K": 1.4e+17}, "fermi_level_above_the_conduction_band_bottom_eV": {"300 K": [-0.08, -0.02, 0.06, 0.28], "600 K": [-0.23, -0.11, 0.03, 0.27], "900 K": [-0.4, -0.22, -0.03, 0.25]}, "conductivity_mass_in_electron_masses": {"300 K": [0.28, 0.28, 0.3, 0.42], "600 K": [0.32, 0.32, 0.34, 0.42], "900 K": [0.36, 0.36, 0.37, 0.43]}, "seebeck_mass_in_electron_masses": {"300 K": [1.0, 1.0, 1.0, 1.5], "600 K": [1.1, 1.1, 1.1, 1.4], "900 K": [1.1, 1.2, 1.2, 1.3]}, "highest_power_factor_over_relaxation_time_1e10_W_per_m_K2_s": {"300 K": 15, "600 K": 43, "900 K": 77}, "doping_at_that_power_factor_per_cm3": {"300 K": 7e+19, "600 K": 7e+20, "900 K": 7e+20}, "seebeck_coefficient_at_that_power_factor_microvolt_per_K": {"300 K": -151, "600 K": -93, "900 K": -132}, "with_a_coefficient_of_at_least_100_microvolt_per_K": {"highest_power_factor_over_relaxation_time_1e10_W_per_m_K2_s": {"600 K": 43}, "doping_at_that_power_factor_per_cm3": {"600 K": 6e+20}, "seebeck_coefficient_at_that_power_factor_microvolt_per_K": {"600 K": -102}}, "gap_of_these_bands_eV": 1.06}, "ground_state": {"method": "r²SCAN", "program": "dft", "energy_above_hull_meV_per_atom": 5, "magnetic_order": "none"}, "notes_on_the_results": {"notes": ["The bands are r²SCAN's, corrected by a fit to HSE06's own levels at 48 k-points. Near the edges the fit misses a point that is left out of it by about 9 meV, on average.", "The bands have a gap of 1.06 eV.", "Within 0.3 eV of their bottom, the conduction bands have minima at a point near k = (0.42, −0.58, 0.33) (2 valleys), at a point near k = (0.42, −0.25, 0) (2 valleys), at a point near k = (0.17, 0, 0.17) (2 valleys, 0.01 eV higher), at the zone-boundary point k = (0.5, −0.5, 0) (one valley, shared by 2 bands, 0.17 eV higher) and further off at other points. Here k is in the reciprocal axes of the conventional cell. Valleys with a barrier of under 15 meV between them count as one. Where two bands cross, the interpolation can make the crossing look like a valley.", "The sums count the calculated bands' states within 1.2 eV of the band edges, with BoltzTraP2's limit on the Fermi function's argument (fd._FD_XMAX) set to 60. For the second set, our script finds the mean squared velocity at each energy in bins of 0.005 meV, on up to eight randomly shifted k-meshes.", "BoltzTraP2 interpolated the bands from 3,108 k-points that symmetry leaves distinct, and misses further points near the edges by about 2 meV. The crystal's lattice planes lie up to 11.7 Å apart, so each k-point near a band edge was put on a line of 16 across the zone, at right angles to those planes. As a check, the sums were repeated with lines of half as many, and with a Fourier series that is smoother from one line to the next, each time with other random shifts. That changes the given tables of Seebeck coefficients and conductivities by 5% or less, with a coefficient's size taken as at least 86 μV/K and at most 500. Any that it changes by over 5%, or doesn't give, is null, as is an axis's coefficient wherever its conductivity is. So is any mass or power factor that rests on one, or itself changes by over 10%, or whose best doping isn't settled.", "The undoped crystal's own electrons and holes change the coefficient by 10 μV/K or more up to 10¹⁸ per cm³ at 900 K, and the second set's often at heavier doping and lower temperature too. Those values hang on the gap, and on giving electrons and holes the same relaxation time.", "The undoped values hang on the gap, and the coefficient above all on the assumption that electrons and holes have the same relaxation time. At 900 K the two sets disagree even in its sign, so the bands alone don't settle it. At 600 K they hold only for a perfect crystal, since a real one's defects can outnumber so few carriers. At 300 K so few carriers cross the gap that they aren't given.", "The highest power factor is sought among the dopings of 10¹⁷ to 10²¹ per cm³ that give the coefficient the carriers' own sign, and leave the Fermi level within 0.5 eV of the gap. At 600 K its coefficient is under 100 μV/K in size, so the carriers' own conduction of heat would leave a poor thermoelectric.", "The remaining notes are on the crystal's structure and ground state.", "At its size, the gap in r²SCAN is typically 20 to 40% too narrow, by our tests, and can be under half the real one."]}, "run_times": {"this_property": ["r²SCAN+SOC single point with band energies, 13 runs (32 atoms, 36 k-points): from 40 s (bands at 6 k-points) to 2.8 min (bands at 68 k-points) on 16 vCPUs (AMD EPYC), summing to 27 min.", "Gaussian-process model of a hybrid's correction to the bands, 4 runs: 3 to 8 s each on 4 vCPUs (AMD EPYC), summing to 22 s.", "HSE06+SOC single point with band energies, 6 runs (32 atoms, 8 k-points, light settings): from 3.1 min (bands at 6 k-points) to 4.5 min (bands at 9 k-points) on 32 vCPUs (AMD EPYC), summing to 23 min.", "r²SCAN+SOC single point with band energies, 32 runs (32 atoms, 36 k-points): from 2.1 min (bands at 77 k-points) to 21 min (bands at 78 k-points) on 16 vCPUs (Intel Xeon), summing to 4.1 h.", "BoltzTraP2, band interpolation and Boltzmann transport (32 atoms, 32 bands, 3,108 irreducible k-points): 3.1 min on 16 vCPUs (AMD EPYC).", "BoltzTraP2, band interpolation and Boltzmann transport, 2 runs (32 atoms, 32 bands): 2.3 min (1,864 irreducible k-points) and 2.4 min (3,108 irreducible k-points) on 4 vCPUs (AMD EPYC).", "BoltzTraP2, band interpolation and search for valleys (32 atoms, 32 bands, 630 irreducible k-points): 29 s on 4 vCPUs (AMD EPYC).", "Together these used 87 vCPU-hours."]}}